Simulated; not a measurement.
{"formula": "Ba8PtAgAu2", "space_group": "P2/m", "property": "plasma frequency and Fermi velocity", "method": {"name": "r²SCAN", "program": "The DFT code and BoltzTraP2 26.3.1", "known_error": "In our tests on 28 metals, its plasma frequencies missed the measured ones by 13% in the median and were mostly too high, most of all in the magnets Fe and FeSn, at 1.7 and 2.6 times the measured."}, "notes": ["BoltzTraP2 interpolated the bands from 785 irreducible k-points. The sums over the Fermi surface are at 300 K, without spin–orbit coupling. The plasma frequency is Drude's, unscreened. All electrons are taken to have one mean free path λ, which isn't calculated. Correlations that make electrons heavier are left out."], "structure": {"cell": {"a": 7.675, "b": 9.661, "c": 7.844, "beta": 90.14}, "sites": [["Ba", "2m", 0.2725, 0, 0.6926], ["Ba", "2n", 0.2854, 0.5, 0.6768], ["Ba", "4o", 0.2157, 0.2353, 0.1808], ["Pt", "1a", 0, 0, 0], ["Ag", "1b", 0, 0.5, 0], ["Au", "2l", 0.5, 0.2458, 0.5]], "relaxed_in": "r²SCAN", "starting_structure": "a calculated one from the Alexandria database"}, "values": {"plasma_frequency_eV": 1.98, "rms_fermi_velocity_1e5_m_per_s": 3.02, "resistivity_times_mean_free_path_1e-16_ohm_m2": 41.8, "lowest_plasma_frequency_eV": 1.76, "highest_plasma_frequency_eV": 2.16, "resistivity_times_mean_free_path_along_best_axis_1e-16_ohm_m2": 34.8, "resistivity_times_mean_free_path_along_worst_axis_1e-16_ohm_m2": 55.4}, "ground_state": {"method": "r²SCAN", "program": "dft", "energy_above_hull_meV_per_atom": 16, "magnetic_order": "none"}, "notes_on_the_results": {"notes": ["The plasma frequency is 2.16 eV at 22° from a, 2.00 at 22° from the normal to the ab plane and 1.76 along b, with a root mean square of 1.98. On their own k-mesh, these sums have 0.80 states per eV and atom at the Fermi level.", "The resistivity times λ is 34.8 × 10⁻¹⁶ Ω m² at 20° from a, 39.9 at 20° from the normal to the ab plane and 55.4 along b, with a harmonic mean of 41.8."]}, "run_times": {"this_property": ["r²SCAN single point with band energies, 7 runs (12 atoms, 72 k-points): from 19 s (bands at 48 k-points) to 75 s (bands at 785 k-points) on 16 vCPUs (AMD EPYC), summing to 4.9 min.", "BoltzTraP2, band interpolation and Boltzmann transport, 4 runs (12 atoms): from 2 s (7 bands, 48 irreducible k-points) to 5 s (8 bands, 785 irreducible k-points) on 4 vCPUs (AMD EPYC), summing to 11 s.", "Together these used 79 vCPU-minutes."]}}